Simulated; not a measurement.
{"formula": "K4SnCl6", "space_group": "R-3c", "property": "orbital make-up of the electronic states", "method": {"name": "r²SCAN+rVV10, with Löwdin's projections of the states", "program": "our DFT code", "known_error": "In our tests on 61 crystals, our DFT code and VASP agreed within 0.05 eV on a centre and 1 point on a share nine times in ten, but another choice of orbitals often changes a share by 10 to 60% of itself, and typically moves a centre by 0.1 eV, or by 0.3 for an early metal's d and 0.7 for a metal's p."}, "notes": ["Our DFT code projects the states on free atoms' orbitals, made orthogonal by Löwdin's method, and our own script averages over energy, so counts and shares are approximate.", "A shell's centre is the mean energy of the middle 80% of its filled states, over all its element's atoms, and its marks are the means around their 10% and 90% points. Its count includes its share of the bonds, so a formally empty shell has one too.", "Energies are from the valence-band top, and states are counted down to −17 eV. A shell may have gaps between its marks, so its centre is a mean and needn't be a level. Weight in a distant band can pull a mark far out, and the centre too.", "The shares of the highest filled and the lowest empty state are means over any states that are degenerate with them. Those within 0.3 eV can differ, since a flatter band nearby can outweigh that state.", "The rest of the states lies in shells that aren't named, such as most elements' outer s, or in no orbital, as between the atoms. Most metals' empty p shells aren't projected on, so their neighbours' counts and shares take in part of that weight.", "These states are calculated without spin–orbit coupling, which would split Sn 5p.", "The remaining notes are on the crystal's structure and ground state.", "The gap of a halide in r²SCAN+rVV10 is typically 25 to 35% too narrow, by our tests.", "With spin–orbit coupling a gap in r²SCAN+rVV10 is usually too narrow, so it needn't be nearer the real one than the gap without."], "values": {"filled_shells": {"K 3p": {"electrons_per_atom": 6.0, "centre_eV": -12.93, "lower_mark_eV": -13.0, "upper_mark_eV": -12.8}, "Sn 5s": {"electrons_per_atom": 1.9, "centre_eV": -4.53, "lower_mark_eV": -7.4, "upper_mark_eV": -0.1}, "Sn 5p": {"electrons_per_atom": 1.4, "centre_eV": null, "lower_mark_eV": null, "upper_mark_eV": -3.2}, "Cl 3p": {"electrons_per_atom": 5.7, "centre_eV": -2.55, "lower_mark_eV": -3.6, "upper_mark_eV": -1.8}}, "shares_within_0.3_eV_of_the_valence_band_top_percent": {"Cl 3p": 64, "Sn 5s": 33, "the rest": 3}, "shares_within_0.3_eV_of_the_conduction_band_bottom_percent": {"Sn 5p": 63, "Cl 3p": 16, "the rest": 21}, "shares_of_the_highest_filled_state_percent": {"Cl 3p": 64, "Sn 5s": 34, "the rest": 2}, "shares_of_the_lowest_empty_state_percent": {"Sn 5p": 64, "Cl 3p": 14, "the rest": 22}}, "structure": {"cell": {"a": 12.228, "c": 15.001}, "sites": [["K", "6a", 0, 0, 0.25], ["K", "18e", 0.3804, 0, 0.25], ["Sn", "6b", 0, 0, 0], ["Cl", "36f", 0.0329, 0.2007, 0.3906]], "relaxed_in": "r²SCAN+rVV10", "starting_structure": "a calculated one from the Alexandria database"}, "ground_state": {"method": "r²SCAN+rVV10", "program": "our DFT code", "energy_above_hull_meV_per_atom": 22, "magnetic_order": "none"}, "notes_on_the_results": {"notes": ["Part of Sn 5p lies far down, among the s bands, which pull its lower mark down to −14.9 eV, and can pull its centre too, which comes out at −5.26 eV, so neither is given as a value.", "The highest energy at which K 3p holds most of the states is −12.75 eV, and the next band begins 6.10 eV above that."]}, "run_times": {"this_property": ["Our DFT code, r²SCAN+rVV10 single point with density of states (22 atoms, 3×3×3 k-mesh, 7×7×7 k-mesh for the density of states): 48 s on 16 vCPUs (Intel Xeon)."]}}